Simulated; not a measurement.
{"step": "Co(PF3)4* → Co(PF3)3* + PF3*", "face": "CoSi₂(110)", "about": "Part of a network of reactions for the thermal atomic layer deposition of CoSi2 on itself. The slab was cut from the crystal at rev-vdW-DF2's lattice (a = 5.349 Å), and is 7.6 Å thick, with its lowest 60% of atoms held and Co and Si outermost. In rev-vdW-DF2 its surface energy is 16% above that of the lowest face that was tried, (111), at chemical potentials midway between those of the film's equilibria with its two neighbouring solids. In rev-vdW-DF2's tests of this slab with Cl, CO and an adatom, a finer k-mesh than the energies' moved an energy of adsorption by up to 0.03 eV (1.8%), a wider cell (where the site was the same) by 0.02 eV (1.3%), and more held layers by 0.03 eV (1.8%), where the percentages are of those energies' mean size.", "method": "Plane-wave PAW DFT in our DFT code. rev-vdW-DF2 made the structures and vibrations, from starts that learned potentials proposed, and r²SCAN+rVV10, optB88-vdW and RPBE are single points on those structures. optB88-vdW is close kin to rev-vdW-DF2, so their agreement shows little, and RPBE has no dispersion, so it binds large fragments too weakly. A star marks what is adsorbed. Each fragment is alone in its cell on a clean face, where a film that grows is crowded and rough. Energies are electronic, with no zero-point energy unless they say so. The slab is Co40Si80, with its lowest 72 atoms held, in a cell of 1.62 nm² by 25 Å, with a dipole correction. Its k-mesh is 2×2 shifted for structures and 2×2 shifted for energies, which are extrapolated from a Gaussian smearing of 0.2 eV. Each energy had a search for lower electronic states. rev-vdW-DF2's also tested for a magnet, and the other methods have spin only where it found one. Wavenumbers are with the slab held still, so by the reduced mass the stretch of a bond to one of its atoms is too low, by up to about half where that atom is much the lighter. Reactants and products are each at their lowest found, and apart, from runs that aren't among those timed here. Atoms count as bonded within 1.22 times the sum of their covalent radii plus 0.1 Å, and hollows of different stacking aren't told apart.", "search": "The learned potential PET-MAD began 18 scans and 40 guesses with the bonds half made, and refined the lowest, which it also tried at 24 other places. Another learned potential climbed from 32 copies of the lowest tops. A second search began from a low pose of Co(PF3)4* that DFT had relaxed. DFT tried 4 of the lowest paths, and a lower one may exist. Moves between sites and conformers are taken to be faster than the step. One calculator jumped between all these structures, which is the likely cause of any warning on its trajectory's energy.", "known_errors": ["Against 15 barriers of small molecules on Ru, Rh, Ir and NiAl, derived from measurements (three are those of functionals that match molecular beams, one of them RPBE), the mean absolute error was 0.41 eV (46% of the mean size) in rev-vdW-DF2, 0.50 (55%) in r²SCAN+rVV10, 0.35 (39%) in optB88-vdW and 0.16 (18%) in RPBE. On average rev-vdW-DF2 put the 7 from the gas 0.56 eV (77%) too low, the 5 splittings on the surface 0.29 eV (31%) too low and the 3 recombinations 0.28 eV (22%) too high. In rev-vdW-DF2, 29 differences between them of over 0.2 eV (0.87 on average) were 58% off, and 86% had the right sign. So rev-vdW-DF2 missed our pass mark (0.2 eV and 25%, with differences under 50% off and 85% right in sign). RPBE met it. Trends between faces are barely tested. No measured case had a halogen, a precursor or a large ligand, or was on Mo or a silicide.", "In all 26 whole reactions that were checked against tabulated enthalpies (of metal halides, carbonyls and RuO₄), all four methods put the way from the gaseous precursor to the film too far uphill, by a mean 1.6 to 1.9 eV a molecule (47% to 57% of the mean size). Their spread doesn't show this error, and how it's shared among the steps is unknown.", "A random 162 steps were searched again on PET-MAD alone, about three times as hard and from another seed. In rev-vdW-DF2 its top was over 0.1 eV lower (about 14% of a typical barrier) in 24, and that much higher in 11. Only 10 of the lower ones were converged saddles that lead to the products, and those were at most 0.5 eV lower.", "As a test of the program alone, VASP made r²SCAN+rVV10 single points on the same structures for 1099 steps of smaller fragments without spin. Its barriers differed from our DFT code's by a mean 0.004 eV (0.6% of their mean size), and by at most 0.03."], "outcome": "The top is a saddle that was converged on DFT's forces, with a negative curvature along its mode. DFT relaxations from its two sides gave the structures before and after it. Those could stop at 0.05 eV/Å, so either may be a shelf and no true minimum.", "top_above_the_reactants_eV": {"rev-vdW-DF2": 0.36, "r²SCAN+rVV10": 0.17, "optB88-vdW": 0.45, "RPBE": 0.93, "range": "0.76 eV, 159% of their mean size (0.28 eV without RPBE)"}, "reaction_energy_eV": {"rev-vdW-DF2": -2.9, "r²SCAN+rVV10": -3.31, "optB88-vdW": -2.71, "RPBE": -2.54, "range": "0.77 eV, 27% of their mean size (0.60 eV without RPBE)", "signs": "agree"}, "rates": {"about": "By transition-state theory, at kT/h over the highest in free energy of the top and the two sides, with no tunnelling, diffusion or count of equivalent paths. Where two fragments meet, a constant is per site, and is to be multiplied by both coverages. The adsorbate's atoms vibrate harmonically on a rigid slab, with imaginary modes and those under 50 cm⁻¹ raised to that, which understates the entropy of what is loosely bound.", "°C": [200, 300, 400], "forward": {"rev-vdW-DF2_zero_point_change_to_the_top_eV": 0.0, "rev-vdW-DF2_prefactor_over_the_top_at_300_°C_per_s": "1.2e+11", "log10_rate_constant_per_s": {"rev-vdW-DF2": [7.2, 7.9, 8.4], "r²SCAN+rVV10": [9.3, 9.6, 9.8], "optB88-vdW": [6.3, 7.1, 7.7], "RPBE": [1.2, 2.9, 4.1], "range": [8.1, 6.7, 5.7], "range_without_RPBE": [3.0, 2.5, 2.1]}}, "backward": {"rev-vdW-DF2_zero_point_change_to_the_top_eV": -0.02, "rev-vdW-DF2_prefactor_over_the_top_at_300_°C_per_s": "4.1e+11", "log10_rate_constant_per_s": {"rev-vdW-DF2": [-22.9, -16.8, -12.6], "r²SCAN+rVV10": [-25.3, -18.8, -14.3], "optB88-vdW": [-21.8, -16.0, -11.9], "RPBE": [-25.2, -18.7, -14.2], "range": [3.5, 2.8, 2.4], "range_without_RPBE": [3.5, 2.8, 2.4]}}}, "in_rev-vdW-DF2": {"apart": {"Co(PF3)4*": "no bond to the slab", "Co(PF3)3*": "Co to 2 Co and 2 Si", "PF3*": "P to 1 Co"}, "along_the_path": {"before": {"eV_against_the_top_on_the_structures_mesh": -0.37, "parting_Co1–P3_Å": 2.08, "bonded": "no bond to the slab"}, "top": {"eV_against_the_top_on_the_structures_mesh": 0.0, "parting_Co1–P3_Å": 2.22, "bonded": "P to 1 Co"}, "after": {"eV_against_the_top_on_the_structures_mesh": -2.57, "parting_Co1–P3_Å": 4.68, "bonded": "Co to 2 Si; P to 1 Co"}}, "at_the_top": {"bonds_to_the_slab_Å": {"P3–Co(s)": [2.51]}, "own_bonds_Å": {"Co1–P3": 2.22, "F2–P3": 1.63, "P3–F4": 1.63, "P3–F5": 1.59, "Co1–P7": 2.11, "F6–P7": 1.57, "P7–F8": 1.57, "P7–F9": 1.57, "Co1–P11": 2.08, "F10–P11": 1.59, "P11–F12": 1.62, "P11–F13": 1.59, "Co1–P15": 2.09, "F14–P15": 1.6, "P15–F16": 1.59, "P15–F17": 1.59}, "bader_charge_e": -0.54, "bader_charges_e": {"Co1": 0.03, "F2": -0.79, "P3": 2.1, "F4": -0.83, "F5": -0.81, "F6": -0.78, "P7": 2.46, "F8": -0.78, "F9": -0.78, "F10": -0.82, "P11": 2.22, "F12": -0.81, "F13": -0.79, "F14": -0.82, "P15": 2.26, "F16": -0.79, "F17": -0.82}, "work_function_eV": {"clean": 5.1, "with_it": 5.35}, "d_band_centre_of_the_bonded_atoms_when_clean_eV": -1.15, "largest_move_of_a_slab_atom_Å": 0.25, "wavenumbers_cm-1": "52i 29 32 36 49 53 57 68 77 84 86 111 128 138 147 166 177 185 189 193 207 211 215 225 299 306 313 327 335 355 366 368 380 385 395 484 486 494 506 652 693 706 739 766 777 785 790 791 854 859 871", "structure_Å": "Co1 0.00 0.00 2.80; F2 1.82 -2.05 3.96; P3 0.96 -1.98 2.56; F4 2.16 -2.88 1.92; F5 -0.02 -3.17 2.96; F6 -0.56 0.83 5.76; P7 0.22 -0.23 4.89; F8 1.61 -0.07 5.59; F9 -0.28 -1.52 5.61; F10 0.28 3.22 2.37; P11 0.92 1.87 2.91; F12 2.44 2.11 2.40; F13 1.20 2.43 4.37; F14 -3.04 -1.09 2.33; P15 -2.08 0.01 2.99; F16 -2.66 -0.21 4.46; F17 -2.99 1.28 2.66; Co(s) 0.28 -1.32 0.24"}}, "notes": ["Whatever has over nine atoms other than H is in a wider cell than the rest. Each energy is taken against its own cell's clean slab."], "run_times": ["a search for a fragment's poses with the learned potential PET-MAD (137 atoms): 1,964 s on 16 vCPUs (AMD EPYC).", "a search for a step's saddles with the learned potential PET-MAD, 2 runs (137 atoms): 2,651 to 3,730 s each on 16 vCPUs (AMD EPYC).", "rev-vdW-DF2 search for a saddle and its ends in our DFT code, with the learned potential PET-MAD choosing the steps, 2 runs (137 atoms): 3,911 to 4,348 s each on 16 vCPUs (Intel Xeon).", "rev-vdW-DF2 relaxation of a slab in our DFT code (120 atoms): 55 s on 16 vCPUs (AMD EPYC).", "rev-vdW-DF2 single point on a slab in our DFT code, with a search for lower electronic states, 3 runs (120 to 137 atoms): 35 to 1,284 s each on 16 vCPUs (AMD EPYC, Intel Xeon).", "r²SCAN+rVV10 single point on a slab in our DFT code, with a search for lower electronic states, 2 runs (120 to 137 atoms): 339 to 372 s each on 16 vCPUs (Intel Xeon).", "optB88-vdW single point on a slab in our DFT code, with a search for lower electronic states, 2 runs (120 to 137 atoms): 44 to 58 s each on 16 vCPUs (AMD EPYC, Intel Xeon).", "RPBE single point on a slab in our DFT code, with a search for lower electronic states, 2 runs (120 to 137 atoms): 92 to 101 s each on 16 vCPUs (Intel Xeon).", "searches for saddles and their ends with a learned potential, and not DFT (137 atoms): 13 s on one shared H100.", "rev-vdW-DF2 force constants of an adsorbate by finite differences in our DFT code, 3 runs (137 atoms): 995 to 1,604 s each on 16 vCPUs (Intel Xeon)."]}